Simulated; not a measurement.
{"property": "cleavage", "host": "Al3Sc", "host_structure": "L1₂", "plane": "(1 1 0)", "series": ["The cleavage of L1₂ Al3Sc", "The cleavage of L1₂ crystals on (1 1 0)"], "definition": "The work of separation is the energy to part the crystal at a cut, per unit area, and so is the sum of the two new faces' energies. The rigid one moves the two sides apart with no atom relaxed, and the traction is its slope with the opening. The cut is the one with the lowest relaxed work that was found in the plane's own cell, and the lowest work also counts any wider cell that was searched. Griffith's toughness is the stress intensity at which a sharp mode-I crack on this plane releases the lowest work, by anisotropic elasticity in plane strain. It is given as a range over the directions of the crack's front. It leaves out lattice trapping and plastic flow, so a ductile metal's real toughness is far higher. The z axis is the plane's normal, so a slab's upper face is (1 1 0).", "method": "r²SCAN in VASP 6.6.1 (a patched build), on 24 atoms that are 17.3 Å thick, in a cell of 4.08 × 5.77 Å, with about 12.5 Å of vacuum once they're apart. The learned potential PET-MAD ranked 3 cuts of the plane's own cell, and searched the lowest for other forms, in 148 relaxations from shakes and bursts of heat. It searched 3 doubled cells likewise, for reconstructions and stepped cuts, in 1198 more. r²SCAN then relaxed the starts that are listed, and every value and structure here is DFT's. No atom was added or removed, and a reconstruction of a longer period would be missed. Proposed forms in which a layer peels off were left out, since in a metastable crystal they begin another phase. So were clean faces on which the search's heat or hard shakes had put an atom on another element's site, or sunk one metal below another, which takes diffusion. The slab's middle, with 8 of its atoms, was held as in the crystal. The rest was relaxed on 32 k-points, and the energy is on 80 k-points, with Methfessel–Paxton smearing of 0.2 eV and, where its faces differ, a dipole correction. A relaxation had that only if the slab has a gap and its two vacuum levels differ by over 1 eV. The closed cell has the same points in the plane, and its cut was opened by lengthening its third vector, with fewer points along that as it opens, which can move the curve's tail by up to 3% of the work. All values are from plane waves to 600 eV and the PAW datasets Al and Sc_sv_GW. Stresses were corrected for the basis's Pulay stress. Moments, parallel on each face, were tried on any d elements among the atoms that lose bonds. A magnetic state is given if it's over 4 meV lower, so where moments are just setting in, a traction can be too high by a few per cent of the peak. PBEsol, RPBE and r²SCAN+rVV10 repeated the key energies, and the traction at r²SCAN's peak, as single points on its structures, strained to their own lattices, but for r²SCAN+rVV10, which is on r²SCAN's. The other functionals had the starting moments of r²SCAN's magnetic states, and tried no others. Bader's charges are from critic2. Neighbours are listed out to 3.52 Å, or to 1.22 times the nearest one's distance if that is more, and gaps are those on the k-mesh. There is no spin–orbit coupling, zero-point motion or temperature.", "known_errors": "The main method missed its check against published measurements, most of them taken from abstracts or at second hand: Griffith's toughness was off by 64% (1.3 MPa√m) at the median of 12 measured planes of metallic crystals, and too low in 9, as plastic flow adds to the real one, and the order was right in 60% of the pairs whose measurements differ by over 30%. The plane of lowest toughness was one that is seen to cleave most readily in 36 of 47 crystals. In a sample of planes, a finer k-mesh or a thicker slab moved the work by under 1%, but by 3% where a face reconstructs deeply. Single points in a second code, our DFT code, on the same structures gave most works within 2%, and all within about 4%. With dispersion a slab still attracts its images: twice the vacuum raised such functionals' works by up to 0.013 J/m², which is 3% of a layered crystal's. A harder search of the wider cells was then added wherever a wider form competes, except in metallic elements, but such a plane may have a still lower one. The traction is that of the cut of the lowest rigid work, and on the learned potential another cut's peak is over 10% lower in 4% of planes.", "rigid_work_of_separation_J_per_m2": {"r2SCAN": 3.27, "PBEsol": 3.37, "RPBE": 2.77, "r2SCAN+rVV10": 3.59}, "relaxed_work_of_separation_J_per_m2": {"r2SCAN": 3.14, "PBEsol": 3.26, "RPBE": 2.65, "r2SCAN+rVV10": 3.46}, "agreement_on_the_lowest_work": "The methods span 0.81 J/m², or 26% of their mean size.", "peak_traction_GPa": {"r2SCAN": 20.0, "PBEsol": 19.3, "RPBE": 16.8, "r2SCAN+rVV10": 20.4}, "agreement_on_the_traction": "The methods span 3.6 GPa, or 19% of their mean size.", "opening_at_the_peak_r2SCAN_ang": 0.6, "Griffith_toughness_r2SCAN_MPa_sqrt_m": [0.79, 0.8], "stiffness_along_the_normal_r2SCAN_GPa": 209, "cut": {"bonds_broken_in_the_cell": "6 Al–Al of 2.89 Å, 6 Al–Sc of 2.89 Å", "outermost_atoms": "1 Al + 1 Sc on the upper face and 2 Al on the lower", "gap_between_its_atomic_planes_ang": 1.44, "bonds_broken_per_nm2": 50.9, "rigid_work_per_broken_bond_r2SCAN_eV": 0.4}, "perfect_crystal_r2SCAN": {"space_group": "Pm-3m (221)", "conventional_cell_to_which_the_indices_refer": {"a_ang": 4.083}, "atoms": [{"element": "Al", "neighbours_ang": "4 Sc at 2.887, 8 Al at 2.887", "bader_charge_e": -0.41}, {"element": "Sc", "neighbours_ang": "12 Al at 2.887", "bader_charge_e": 1.24}]}, "rigid_opening_r2SCAN": {"columns": ["opening_ang", "energy_J_per_m2", "traction_GPa"], "rows": ["0 | 0.0 | -0.15", "0.15 | 0.075 | 9.51", "0.3 | 0.266 | 15.5", "0.45 | 0.526 | 18.8", "0.6 | 0.833 | 20.0", "0.8 | 1.228 | 19.2", "1.05 | 1.672 | 16.1", "1.4 | 2.152 | 11.6", "1.9 | 2.612 | 7.12", "2.6 | 2.968 | 3.49", "3.6 | 3.179 | 1.18", "apart | 3.271 | –"]}, "starts_on_the_coarser_mesh_r2SCAN": [{"start": "the rigid cut", "work_J_per_m2": 3.14, "ended": "as the one given"}, {"start": "the rigid cut", "cut": {"bonds_broken_in_the_cell": "8 Al–Al of 2.89 Å, 6 Al–Sc of 2.89 Å", "outermost_atoms": "1 Al on both faces", "shape": "it shares one atomic plane's atoms between the sides"}, "work_J_per_m2": 3.71}, {"start": "the rigid cut", "cut": {"bonds_broken_in_the_cell": "8 Al–Sc of 2.89 Å, 6 Al–Al of 2.89 Å", "outermost_atoms": "1 Sc on the upper face and 1 Al on the lower", "shape": "it shares one atomic plane's atoms between the sides"}, "work_J_per_m2": 4.04}, {"start": "a shake of the best", "work_J_per_m2": 3.14}, {"start": "the potential's lowest", "cells": 2, "cut": "another, which is stepped", "work_J_per_m2": 3.12}], "relaxed_slab_r2SCAN": {"work_function_eV": {"upper_face": 3.62, "lower_face": 4.1}, "outermost_atoms_of_the_upper_face": [{"element": "Al", "depth_ang": 0.0, "moved_outwards_ang": 0.02, "moved_sideways_ang": 0.0, "neighbours_ang": "4 Al at 2.852, 2 Sc at 2.887, 1 Sc at 2.933", "bader_charge_e": -0.48}, {"element": "Sc", "depth_ang": 0.0, "moved_outwards_ang": 0.03, "moved_sideways_ang": 0.0, "neighbours_ang": "4 Al at 2.867, 3 Al at 2.889", "bader_charge_e": 1.27}, {"element": "Al", "depth_ang": 1.39, "moved_outwards_ang": 0.08, "moved_sideways_ang": 0.01, "neighbours_ang": "3 Al at 2.855, 2 Sc at 2.867, 1 Al at 2.913, 2 Al at 2.924, 2 Sc at 2.934, 1 Al at 2.936", "bader_charge_e": -0.53}], "outermost_atoms_of_the_lower_face": [{"element": "Al", "depth_ang": 0.0, "moved_outwards_ang": -0.04, "moved_sideways_ang": 0.06, "neighbours_ang": "2 Al at 2.736, 1 Al at 2.766, 1 Al at 2.809, 2 Sc at 2.905, 1 Al at 3.007", "bader_charge_e": -0.31}, {"element": "Al", "depth_ang": 1.19, "moved_outwards_ang": 0.21, "moved_sideways_ang": 0.0, "neighbours_ang": "4 Al at 2.736, 2 Sc at 2.896, 4 Al at 2.970, 1 Sc at 3.092", "bader_charge_e": -0.11}, {"element": "Sc", "depth_ang": 1.42, "moved_outwards_ang": -0.02, "moved_sideways_ang": 0.0, "neighbours_ang": "1 Al at 2.844, 4 Al at 2.871, 6 Al at 2.902", "bader_charge_e": 1.26}], "structure": {"cell_ang": [[4.083, 0.0, 0.0], [0.0, 5.774, 0.0], [0.0, 0.0, 28.4]], "atoms_ang": ["Al -2.041 1.383 6.294", "Al -2.041 -1.383 6.294", "Al 0.000 0.000 7.479", "Sc 0.000 2.887 7.712", "Al -2.041 4.352 9.102", "Al -2.041 1.422 9.102", "Al 0.000 2.887 10.557", "Sc 0.000 5.774 10.571", "Al -2.041 7.217 12.024", "Al -2.041 4.330 12.024", "Al 0.000 5.774 13.467", "Sc 0.000 8.661 13.467", "Al -2.041 10.104 14.911", "Al -2.041 7.217 14.911", "Al 0.000 8.661 16.354", "Sc 0.000 11.548 16.354", "Al -2.041 12.979 17.828", "Al -2.041 10.117 17.828", "Al 0.000 11.548 19.260", "Sc 0.000 14.435 19.217", "Al -2.041 15.865 20.765", "Al -2.041 13.004 20.765", "Al 0.000 14.435 22.150", "Sc 0.000 17.322 22.154"]}}, "run_times": ["r²SCAN relaxation of the crystal, in VASP (4 atoms): 341 s on 16 vCPUs (AMD EPYC).", "a search of cuts and their faces on the learned potential PET-MAD, 2 runs (24 atoms): 327 to 582 s each on 16 vCPUs (AMD EPYC, Intel Xeon).", "r²SCAN relaxation of a slab, in VASP, 5 runs (24 to 48 atoms): 442 to 1,308 s each on 32 vCPUs (AMD EPYC, Intel Xeon).", "r²SCAN trial of moments, in VASP (24 atoms): 741 s on 32 vCPUs (AMD EPYC).", "r²SCAN relaxation of a slab, from a shake, in VASP (24 atoms): 750 s on 32 vCPUs (AMD EPYC).", "r²SCAN single point of a slab, in VASP, 5 runs (24 atoms): 429 to 1,147 s each on 32 vCPUs (AMD EPYC).", "r²SCAN single point of the closed cell, in VASP (24 atoms): 395 s on 32 vCPUs (AMD EPYC).", "r²SCAN single point of a partly opened cut, in VASP, 10 runs (24 atoms): 263 to 562 s each on 32 vCPUs (AMD EPYC, Intel Xeon).", "PBEsol relaxation of the crystal, in VASP (4 atoms): 27 s on 16 vCPUs (AMD EPYC).", "PBEsol single point of the closed cell, in VASP (24 atoms): 263 s on 32 vCPUs (AMD EPYC).", "PBEsol single point of a slab, in VASP, 2 runs (24 atoms): 219 to 347 s each on 32 vCPUs (AMD EPYC).", "PBEsol single point of a partly opened cut, in VASP (24 atoms): 199 s on 32 vCPUs (AMD EPYC).", "RPBE relaxation of the crystal, in VASP (4 atoms): 42 s on 16 vCPUs (Intel Xeon).", "RPBE single point of the closed cell, in VASP (24 atoms): 159 s on 32 vCPUs (AMD EPYC).", "RPBE single point of a slab, in VASP, 2 runs (24 atoms): 259 to 284 s each on 32 vCPUs (AMD EPYC).", "RPBE single point of a partly opened cut, in VASP (24 atoms): 188 s on 32 vCPUs (AMD EPYC).", "r²SCAN+rVV10 single point of the closed cell, in VASP (24 atoms): 299 s on 32 vCPUs (Intel Xeon).", "r²SCAN+rVV10 single point of a slab, in VASP, 2 runs (24 atoms): 598 to 1,039 s each on 32 vCPUs (AMD EPYC, Intel Xeon).", "r²SCAN+rVV10 single point of a partly opened cut, in VASP (24 atoms): 472 s on 32 vCPUs (Intel Xeon).", "a search of faces in a wider cell on the learned potential PET-MAD, 6 runs (48 atoms): 515 to 1,459 s each on 16 vCPUs (AMD EPYC, Intel Xeon).", "r²SCAN phonons and stiffness of the unstrained crystal, in VASP (32 atoms): 1,133 s on 32 vCPUs (AMD EPYC)."]}